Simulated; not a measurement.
{"material": "amorphous SiO₂/largely crystalline HfO₂ with an oxide layer of 75% Lu and 25% Ti", "family": "dipole layers between amorphous silica and largely crystalline hafnia", "design": {"dopant": "Lu", "codopant": "Ti", "share": 25}, "added_cations_1e14_per_cm2": {"Lu": 5.44, "Ti": 1.81}, "method": "Learned potentials made this structure. NEP89 quenched the two films, and PET-MAD relaxed them, and then, with every mass set to 25 u, melted the middle of the stack at 5000 K, held it at 3200 K for 4.5 ps, cooled it to 1400 K in 9 ps and then to 100 K, and relaxed it. r²SCAN at 500 eV (PAW, Γ point, dipole correction) then relaxed it for up to 12 steps, towards 0.12 eV/Å. Atoms tagged 0 stayed where the potentials put them, and those tagged 2 moved as one body. The undoped stacks' and crystalline oxides' values were calculated beforehand in the DFT code, with the same PAW files. A threshold shift is the vacuum step of a blank, which is the same stack with a layer of HfO₂, less this stack's.", "check_against_measurements": "This method missed its check: for six elements, differences between mean shifts were 0.32 V off, where 0.25 was allowed and predicting no change gives 0.44. That supports a large change's direction, and not its size. The other quantities are unchecked. No measured shift was compared for Lu. Measured with Ti alone, in other stacks: about +0.25 V for 1 nm of its oxide (Maeng et al., Applied Physics Letters 96, 082905, 2010).", "limits": "There is no silicon channel, gate metal or fixed charge, and the layer was put at the interface by hand. The potentials have no explicit long-range electrostatics. PET-MAD's energies favour large dipoles more than r²SCAN's do, so it probably exaggerates differences between layers. The slab's free faces can set its gap. The melt's height is fixed by an assumed volume for each oxide, which the added thickness mostly repeats.", "note": "This is one small glass. Its step scatters from glass to glass by 0.6 to 1.2 V, depending on the layer, so only the mean of many is a prediction. A state's shares are as the DFT code divides it among the atoms, and another division would give other shares.", "zero_of_the_shifts": "The blank only adds HfO₂ to HfO₂, which should shift nothing, yet its vacuum step lies 0.26 ± 0.05 V from that of the stack with no layer, for an unknown cause. So the zero of these shifts is unsure by about that much, and those from the blank were mostly more negative than the measured ones. This layer's mean shift is negative from the blank and positive from the stack with no layer, so the calculation doesn't show which way it moves a threshold.", "threshold_shift_of_all_cells_V": {"mean": -0.221, "standard_error": 0.071, "cells": 128, "mean_from_the_stack_with_no_layer": 0.044}, "r2SCAN": {"vacuum_step_hafnia_less_silica_eV": -1.47, "slab_gap_eV": 3.174, "highest_filled_state_shares": {"O": 0.89, "Si": 0.01, "Hf": 0.02, "Ti": 0.03, "Lu": 0.05}, "lowest_empty_state_shares": {"O": 0.24, "Si": 0.01, "Hf": 0.04, "Ti": 0.7, "Lu": 0.01}, "threshold_shift_V": 0.3, "largest_force_left_eV_per_angstrom": 0.092, "dopants": {"Lu": {"effective_coordination_number": 5.93, "oxygen_bond_angstrom": 2.248, "share_of_its_oxygens_on_Si": 0.3, "share_of_its_oxygens_on_Hf": 0.73}, "Ti": {"effective_coordination_number": 4.23, "oxygen_bond_angstrom": 1.882, "share_of_its_oxygens_on_Si": 0.12, "share_of_its_oxygens_on_Hf": 0.88}}, "Si_O_Si_bridges": 43, "oxygens_on_one_Si": 10, "O_O_bonds": 0}, "structure_from_the_learned_potentials": {"cell_angstrom": [10.5, 10.5, 29.0], "elements": "O O O O O Si Si O O O O O O O Si O O Si O O O Si Si Si Si O O Si O O O Si O Si O O O O O O O Si O O O Si O Si O O Si Si O O Si O Si O O Si Si O O O Si O Si O O Si O Si Hf Hf Hf Hf Hf O O O O Hf O O Hf O Hf Hf Hf O O O O Hf O Hf O O O O O O O O O O O O O O O Hf Hf O Hf O Hf O O O Hf O Hf O O O O Hf O Hf O Hf Hf Hf O O O O O O O O O Hf Ti O O O O Lu O Ti O O Lu Lu Lu O Lu O O O O Lu O", "tags": "111011110011111000011110100010110000011011011000010000010010110001100001212121212122212122111222111222212211211212212212111122111111212212212211111111111111111111111", "positions_angstrom": [[0.699, 8.044, 12.963], [2.396, 7.785, 10.831], [2.474, 4.78, 10.195], [6.349, 4.383, 5.968], [6.919, 8.841, 9.651], [2.177, 7.684, 12.449], [3.4, 5.173, 11.498], [3.188, 8.498, 13.411], [3.03, 7.819, 6.321], [0.044, 4.913, 8.699], [0.297, 0.524, 9.678], [8.666, 2.748, 12.597], [7.791, 9.483, 12.274], [6.509, 6.285, 9.318], [4.118, 8.569, 14.752], [4.617, 9.996, 6.489], [5.6, 1.878, 5.975], [1.66, 4.864, 8.755], [2.139, 3.711, 7.723], [2.454, 6.035, 12.575], [4.813, 5.959, 11.2], [4.538, 2.395, 12.226], [2.479, 8.894, 9.653], [7.954, 4.515, 6.233], [6.419, 5.904, 10.879], [3.749, 8.804, 8.67], [10.024, 2.492, 7.654], [2.183, 3.877, 6.102], [4.881, 2.215, 10.622], [4.959, 3.397, 8.048], [0.955, 9.237, 16.36], [8.766, 3.918, 11.488], [3.728, 3.622, 5.672], [8.817, 10.15, 6.369], [9.662, 0.844, 5.637], [1.021, 2.878, 5.507], [1.15, 9.013, 8.667], [3.318, 1.497, 12.855], [7.298, 7.143, 11.617], [2.187, 6.271, 8.16], [9.742, 5.086, 11.963], [1.821, 1.059, 9.976], [5.723, 0.973, 8.447], [9.388, 8.688, 10.274], [2.582, 10.237, 10.55], [6.803, 7.678, 8.52], [1.872, 5.429, 5.693], [10.202, 9.527, 9.151], [5.679, 7.827, 7.351], [1.605, 2.194, 11.099], [5.149, 3.364, 6.42], [10.038, 2.383, 6.026], [9.385, 9.998, 7.87], [8.171, 4.303, 7.848], [5.798, 0.552, 6.865], [3.008, 1.593, 8.917], [9.48, 3.697, 8.596], [8.848, 3.365, 5.486], [0.686, 0.845, 13.322], [4.233, 8.568, 7.156], [7.884, 8.602, 10.959], [9.091, 3.217, 10.059], [7.244, 10.468, 6.486], [8.555, 5.945, 5.716], [9.135, 7.288, 6.435], [3.922, 3.897, 12.335], [4.601, 2.061, 9.026], [8.223, 7.359, 7.794], [0.26, 7.228, 6.613], [1.817, 6.752, 6.649], [8.934, 8.699, 5.634], [1.732, 1.927, 12.71], [0.92, 1.357, 23.077], [4.748, 4.888, 19.401], [3.514, 3.108, 21.992], [4.752, 8.242, 19.325], [8.762, 6.607, 21.969], [8.226, 1.604, 14.86], [2.398, 4.856, 21.697], [9.043, 6.639, 19.83], [7.643, 4.858, 21.684], [10.11, 2.162, 14.504], [4.885, 3.112, 23.466], [7.327, 10.102, 23.502], [6.179, 1.356, 23.088], [3.889, 2.469, 15.869], [3.515, 6.609, 21.99], [5.419, 5.504, 15.87], [8.76, 10.107, 21.968], [2.071, 3.105, 23.514], [3.248, 1.046, 17.833], [0.766, 1.758, 16.113], [8.972, 3.032, 19.8], [6.179, 4.857, 23.086], [10.129, 3.107, 23.444], [0.924, 4.855, 23.079], [8.7, 1.109, 17.76], [5.898, 1.175, 17.881], [6.198, 0.228, 15.712], [4.924, 1.364, 21.507], [4.925, 8.358, 21.506], [7.328, 6.607, 23.5], [2.07, 6.608, 23.506], [9.087, 10.116, 19.911], [7.644, 8.357, 21.682], [10.171, 1.361, 21.488], [4.08, 5.292, 17.516], [3.535, 3.166, 19.809], [10.172, 8.361, 21.489], [3.947, 7.136, 15.578], [0.78, 3.086, 18.656], [6.181, 8.355, 23.084], [2.237, 6.401, 16.931], [7.327, 3.108, 23.502], [0.923, 8.358, 23.077], [6.103, 6.455, 19.25], [3.512, 10.11, 21.989], [4.883, 10.11, 23.461], [1.013, 10.321, 18.81], [2.069, 10.108, 23.51], [7.65, 10.007, 17.018], [3.052, 8.3, 18.012], [10.141, 4.809, 19.253], [4.11, 10.1, 19.88], [10.13, 6.608, 23.444], [4.884, 6.609, 23.466], [6.834, 6.763, 16.306], [7.718, 6.856, 18.142], [7.179, 4.548, 11.348], [2.078, 2.791, 17.022], [6.471, 3.838, 16.203], [10.372, 8.376, 14.781], [8.761, 3.108, 21.969], [4.68, 1.544, 19.412], [2.396, 1.36, 21.694], [10.172, 4.856, 21.491], [6.015, 3.302, 19.297], [2.399, 8.361, 21.696], [4.922, 4.862, 21.506], [8.612, 4.96, 17.95], [10.128, 10.113, 23.443], [7.643, 1.357, 21.691], [0.881, 6.299, 18.488], [10.065, 1.273, 19.298], [4.639, 0.961, 16.367], [1.076, 6.856, 15.391], [9.219, 6.854, 14.344], [6.193, 5.502, 14.028], [3.658, 6.596, 19.932], [7.345, 3.569, 14.148], [3.651, 9.837, 15.78], [2.214, 9.834, 17.415], [8.922, 8.415, 17.688], [5.617, 8.786, 14.187], [0.272, 5.302, 13.8], [7.256, 7.398, 13.98], [7.525, 2.998, 17.873], [6.368, 8.82, 18.178], [7.009, 0.274, 13.756], [1.843, 4.572, 16.315], [8.452, 9.324, 15.178], [5.851, 2.082, 13.134], [1.208, 3.27, 13.499], [10.354, 8.41, 19.305], [9.419, 4.023, 14.838]]}, "structure_after_r2SCAN": {"cell_angstrom": [10.5, 10.5, 29.0], "elements": "O O O O O Si Si O O O O O O O Si O O Si O O O Si Si Si Si O O Si O O O Si O Si O O O O O O O Si O O O Si O Si O O Si Si O O Si O Si O O Si Si O O O Si O Si O O Si O Si Hf Hf Hf Hf Hf O O O O Hf O O Hf O Hf Hf Hf O O O O Hf O Hf O O O O O O O O O O O O O O O Hf Hf O Hf O Hf O O O Hf O Hf O O O O Hf O Hf O Hf Hf Hf O O O O O O O O O Hf Ti O O O O Lu O Ti O O Lu Lu Lu O Lu O O O O Lu O", "tags": "111011110011111000011110100010110000011011011000010000010010110001100001212121212122212122111222111222212211211212212212111122111111212212212211111111111111111111111", "positions_angstrom": [[0.692, 8.364, 12.533], [2.49, 7.703, 10.685], [2.43, 4.794, 10.202], [6.349, 4.383, 5.968], [6.9, 8.89, 9.585], [2.17, 7.823, 12.276], [3.337, 5.279, 11.478], [3.167, 8.744, 13.132], [3.03, 7.819, 6.321], [0.044, 4.913, 8.699], [0.268, 0.507, 9.698], [8.591, 2.686, 12.58], [7.851, 9.576, 12.109], [6.518, 6.29, 9.328], [4.146, 8.99, 14.4], [4.617, 9.996, 6.489], [5.6, 1.878, 5.975], [1.66, 4.864, 8.755], [2.139, 3.711, 7.723], [2.414, 6.18, 12.555], [4.793, 5.977, 11.162], [4.414, 2.522, 12.206], [2.479, 8.893, 9.615], [7.954, 4.515, 6.233], [6.404, 5.935, 10.898], [3.749, 8.804, 8.67], [10.024, 2.492, 7.654], [2.183, 3.877, 6.102], [4.802, 2.285, 10.616], [4.959, 3.397, 8.048], [0.852, 9.776, 16.004], [8.769, 3.892, 11.481], [3.728, 3.622, 5.672], [8.817, 10.15, 6.369], [9.662, 0.844, 5.637], [1.021, 2.878, 5.507], [1.15, 9.013, 8.667], [3.239, 1.57, 12.858], [7.313, 7.204, 11.542], [2.187, 6.271, 8.16], [9.718, 5.048, 12.009], [1.798, 1.032, 9.986], [5.723, 0.973, 8.447], [9.392, 8.611, 10.193], [2.554, 10.208, 10.557], [6.803, 7.678, 8.52], [1.872, 5.429, 5.693], [10.202, 9.527, 9.151], [5.679, 7.827, 7.351], [1.525, 2.144, 11.116], [5.149, 3.364, 6.42], [10.038, 2.383, 6.026], [9.385, 9.998, 7.87], [8.171, 4.303, 7.848], [5.798, 0.552, 6.865], [2.984, 1.572, 8.923], [9.48, 3.697, 8.596], [8.848, 3.365, 5.486], [0.59, 0.843, 13.444], [4.233, 8.568, 7.156], [7.897, 8.625, 10.851], [9.081, 3.199, 10.055], [7.244, 10.468, 6.486], [8.555, 5.945, 5.716], [9.135, 7.288, 6.435], [3.775, 3.998, 12.341], [4.576, 2.062, 9.017], [8.223, 7.359, 7.794], [0.26, 7.228, 6.613], [1.817, 6.752, 6.649], [8.934, 8.699, 5.634], [1.624, 1.929, 12.734], [0.961, 1.876, 22.573], [4.745, 5.357, 18.919], [3.555, 3.626, 21.488], [4.738, 8.763, 18.81], [8.804, 7.126, 21.465], [8.101, 1.9, 14.956], [2.439, 5.375, 21.193], [9.045, 7.194, 19.347], [7.684, 5.377, 21.181], [10.053, 2.37, 14.585], [4.926, 3.63, 22.962], [7.368, 10.62, 22.998], [6.22, 1.875, 22.585], [3.924, 2.998, 15.414], [3.556, 7.128, 21.486], [5.391, 5.943, 15.498], [8.802, 10.626, 21.464], [2.112, 3.624, 23.01], [3.372, 1.568, 17.375], [0.941, 2.16, 16.054], [9.03, 3.573, 19.317], [6.221, 5.376, 22.582], [10.17, 3.626, 22.94], [0.965, 5.374, 22.575], [8.859, 1.655, 17.355], [6.041, 1.648, 17.374], [6.101, 0.504, 15.259], [4.965, 1.882, 21.003], [4.966, 8.876, 21.002], [7.369, 7.126, 22.996], [2.111, 7.126, 23.002], [9.161, 10.673, 19.429], [7.685, 8.876, 21.178], [10.212, 1.88, 20.984], [3.879, 5.511, 17.041], [3.571, 3.625, 19.302], [10.213, 8.88, 20.985], [4.015, 7.603, 15.324], [0.892, 3.736, 18.276], [6.222, 8.874, 22.58], [2.245, 6.896, 16.521], [7.369, 3.627, 22.998], [0.964, 8.877, 22.573], [6.046, 6.903, 18.624], [3.554, 10.629, 21.485], [4.925, 10.629, 22.957], [1.127, 10.86, 18.438], [2.11, 10.627, 23.006], [7.667, 10.635, 16.567], [2.994, 8.835, 17.55], [10.16, 5.359, 18.782], [4.157, 10.612, 19.389], [10.171, 7.127, 22.94], [4.925, 7.128, 22.962], [6.832, 7.204, 15.875], [7.736, 7.416, 17.682], [7.185, 4.574, 11.388], [2.247, 3.451, 16.685], [6.422, 4.299, 15.896], [10.431, 8.916, 14.319], [8.802, 3.627, 21.465], [4.782, 2.034, 18.903], [2.437, 1.878, 21.19], [10.213, 5.374, 20.987], [6.054, 3.796, 18.835], [2.44, 8.88, 21.192], [4.963, 5.381, 21.002], [8.64, 5.512, 17.481], [10.169, 10.632, 22.939], [7.684, 1.876, 21.187], [0.874, 6.866, 18.022], [10.202, 1.819, 18.834], [4.658, 1.436, 15.866], [1.206, 7.456, 14.978], [9.326, 7.272, 14.116], [6.162, 5.846, 13.708], [3.666, 7.085, 19.416], [7.261, 3.895, 13.944], [3.61, 10.297, 15.331], [2.187, 10.404, 16.941], [8.897, 9.003, 17.241], [5.617, 9.145, 13.763], [0.267, 5.558, 13.843], [7.331, 7.804, 13.775], [7.63, 3.503, 17.455], [6.372, 9.329, 17.733], [7.157, 0.637, 13.409], [1.628, 5.074, 15.754], [8.478, 9.793, 14.753], [5.774, 2.343, 13.067], [1.069, 3.3, 13.429], [10.396, 8.969, 18.786], [9.345, 4.232, 14.775]]}, "run_times": ["melt and quench of 2 cells with the learned potential PET-MAD, 64 runs (165 atoms): 2,186 to 5,502 s each on 4 vCPUs (AMD EPYC, Intel Xeon).", "r²SCAN relaxation, 128 runs (165 atoms): 105 to 862 s each on 16 vCPUs (AMD EPYC, Intel Xeon).", "HSE06 single point, 4 runs (165 atoms): 472 to 562 s each on 16 vCPUs (AMD EPYC)."]}